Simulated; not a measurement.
{"formula": "Y3RhAg2", "space_group": "P-3m1", "property": "relaxed structure and formation energy", "method": {"name": "r²SCAN", "program": "dft", "known_error": "On alloys and other crystals with few anions or none in our tests, it missed measured formation enthalpies by 0.05 eV per atom and volumes by 1.5% on average. Its competing phases and elements may have used any of our builds. Put on one zero, their energies agreed within 0.13 meV per atom in nine of ten, but about one magnetic run in fifty ended in another state."}, "notes": ["A learned potential took the relaxation's first steps, and DFT finished it. No distortion of lower symmetry was looked for, except any that an order of spins or orbitals brings, so the crystal may be unstable against one.", "The hull is built from a list of measured and predicted phases of these elements, in the same method. Most of those were relaxed by a learned potential and then loosely by DFT, which in a few left the potential's cell as it was.", "In our tests the cohesive energies of 22 transition metals missed by 0.4 eV per atom on average, and a compound carries its elements' errors in proportion.", "The states at the Fermi level are averaged over about 0.1 eV.", "A label such as Y1 counts that element's sites, in the structure's order.", "The formation energy is relative to hcp Y (ferromagnetic in r²SCAN, unlike the real metal; the moments lower that metal by about 40 meV per Y atom), fcc Rh and fcc Ag."], "values": {"formation_energy_eV_per_atom": -0.496, "energy_above_hull_meV_per_atom": 13, "cohesive_energy_eV_per_atom": 4.42, "band_gap_eV": 0.0, "states_at_fermi_level_per_eV_per_atom": 0.7, "unenhanced_sommerfeld_coefficient_mJ_per_K2_per_mol_of_atoms": 1.65, "density_g_per_cm3": 7.24, "volume_Å3_per_atom": 22.39, "magnetic_order": "none", "dimensions_of_bonding": 3, "is_polar": false, "nearest_neighbours_Å": {"Y–Rh": 3.03, "Y–Ag": 3.04}, "neighbours": {"Y1": "6 Ag at 3.04 Å, 2 Rh at 3.10 Å and 6 Y at 3.61 Å", "Y2": "3 Rh at 3.03 Å, 5 Ag (1 at 3.07, 1 at 3.12 and 3 at 3.13 Å) and 6 Y (3 at 3.43 and 3 at 3.61 Å)", "Rh": "8 Y (6 at 3.03 and 2 at 3.10 Å) and 6 Ag at 3.60 Å", "Ag": "8 Y at 3.04 to 3.13 Å, 3 Ag at 3.46 Å and 3 Rh at 3.60 Å"}, "lowest_mixture_of_other_formulas": [{"formula": "YAg", "space_group": "Pm-3m", "share_of_atoms": 0.5, "formation_energy_eV_per_atom": -0.323, "structure_is_from": "the Materials Project"}, {"formula": "Y3Rh2Ag", "space_group": "P4/mmm", "share_of_atoms": 0.5, "formation_energy_eV_per_atom": -0.696, "structure_is_from": "OQMD"}], "energy_above_that_mixture_meV_per_atom": 13}, "structure": {"cell": {"a": 5.004, "c": 6.195}, "sites": [["Y", "1a", 0, 0, 0], ["Y", "2d", "1/3", "2/3", 0.3503], ["Rh", "1b", 0, 0, 0.5], ["Ag", "2d", "1/3", "2/3", 0.8459]], "relaxed_in": "r²SCAN", "before_relaxation": {"source": "a calculated one from the Alexandria database", "space_group": "P-3m1", "cell": {"a": 5.036, "c": 6.221}, "sites": [["Y", "1a", 0, 0, 0], ["Y", "2d", "1/3", "2/3", 0.3501], ["Rh", "1b", 0, 0, 0.5], ["Ag", "2d", "1/3", "2/3", 0.846]]}}, "notes_on_the_results": {"notes": ["Another structure of this formula, one built by analogy with a form of Y₃RhPd₂, in space group Cmmm, lies 7 meV per atom below the crystal. That structure has a formation energy of −0.503 eV per atom and 22.5 Å³ per atom, and is listed with 12 atoms in its primitive cell. On its own mesh of k-points, that structure's gap is zero in r²SCAN.", "No lower state came from starting with parallel or opposed spins."]}, "run_times": {"relaxation_and_ground_state": ["The learned potential PET-MAD, first guess at the structure, which DFT may not use (6 atoms): 11 s on 4 vCPUs (Intel Xeon).", "r²SCAN single point, 10 runs: from 4 s (6 atoms, 288 k-points, light settings) to 11 s (12 atoms, 144 k-points, spin-polarised, light settings) on 4 vCPUs (AMD EPYC), summing to 75 s.", "r²SCAN single point (12 atoms, 144 k-points, spin-polarised, light settings): 10 s on 16 vCPUs (AMD EPYC).", "r²SCAN relaxation (6 atoms, 288 k-points, 5 steps): 8 s on 4 vCPUs (AMD EPYC).", "r²SCAN single point with band energies (6 atoms, 448 k-points, bands at 195 k-points): 12 s on 4 vCPUs (AMD EPYC).", "Together these used 9.7 vCPU-minutes."]}}